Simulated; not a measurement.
{"formula": "Hf2ZrPd4Si4", "space_group": "Immm", "property": "orbital make-up of the electronic states", "method": {"name": "r²SCAN, with Löwdin's projections of the states", "program": "our DFT code", "known_error": "In our tests on 61 crystals, our DFT code and VASP agreed within 0.05 eV on a centre and 1 point on a share nine times in ten, but another choice of orbitals often changes a share by 10 to 60% of itself, and typically moves a centre by 0.1 eV, or by 0.3 for an early metal's d and 0.7 for a metal's p."}, "notes": ["Our DFT code projects the states on free atoms' orbitals, made orthogonal by Löwdin's method, and our own script averages over energy, so counts and shares are approximate.", "A shell's centre is the mean energy of the middle 80% of its filled states, over all its element's atoms, and its marks are the means around their 10% and 90% points. Its count includes its share of the bonds, so a formally empty shell has one too.", "Energies are from the Fermi level, and states are counted down to −12 eV, or −17 for Hf 5d, Zr 4d and Si 3p. A shell may have gaps between its marks, so its centre is a mean and needn't be a level. Weight in a distant band can pull a mark far out, and the centre too.", "Densities of states are of both spins, and are converged to about 5%, except beside narrow peaks and in dips. Those at the Fermi level are averaged over about 0.1 eV, so beside a steep edge they take in its tail.", "The rest of the states lies in shells that aren't named, such as most elements' outer s, or in no orbital, as between the atoms. Most metals' empty p shells aren't projected on, so their neighbours' counts and shares take in part of that weight.", "These states are calculated without spin–orbit coupling, which would split Hf 5d."], "structure": {"cell": {"a": 3.966, "b": 6.778, "c": 13.045}, "sites": [["Hf", "4i", 0, 0, 0.3785], ["Zr", "2b", 0, 0.5, 0.5], ["Pd", "8l", 0, 0.2039, 0.1738], ["Si", "4g", 0, 0.3158, 0], ["Si", "4j", 0.5, 0, 0.2147]], "relaxed_in": "r²SCAN", "starting_structure": "a calculated one from the Open Quantum Materials Database"}, "values": {"filled_shells": {"Hf 5d": {"electrons_per_atom": 3.0, "centre_eV": -3.07, "lower_mark_eV": -7.7, "upper_mark_eV": -0.6}, "Zr 4d": {"electrons_per_atom": 3.1, "centre_eV": -2.28, "lower_mark_eV": -6.3, "upper_mark_eV": -0.4}, "Pd 4d": {"electrons_per_atom": 9.2, "centre_eV": -4.41, "lower_mark_eV": -6.2, "upper_mark_eV": -2.3}, "Si 3p": {"electrons_per_atom": 3.0, "centre_eV": -3.93, "lower_mark_eV": -6.7, "upper_mark_eV": -1.0}}, "states_at_the_fermi_level_per_eV_per_atom": 0.16, "mean_states_per_eV_per_atom_in_ranges_from_the_fermi_level": {"−1.5 to 0 eV": 0.43, "−0.3 to 0 eV": 0.18, "0 to 0.3 eV": 0.33, "0 to 1.5 eV": 0.43}, "shares_at_the_fermi_level_percent": {"Hf 5d": 31, "Pd 4d": 24, "Si 3p": 23, "Zr 4d": 14, "the rest": 8}, "states_at_the_fermi_level_per_eV_per_atom_of_its_element": {"Hf 5d": 0.26, "Zr 4d": 0.25, "Pd 4d": 0.1, "Si 3p": 0.1}}, "ground_state": {"method": "r²SCAN", "program": "our DFT code", "energy_above_hull_meV_per_atom": 11, "magnetic_order": "none"}, "notes_on_the_results": {"notes": ["Within 1.5 eV of the Fermi level the density of states, per eV and atom and averaged over about 0.1 eV, is highest (0.66) at +0.85 eV. Within 1.5 eV of the Fermi level it is lowest (0.12) at −0.05 eV."]}, "run_times": {"this_property": ["Our DFT code, r²SCAN single point with density of states (11 atoms, 9×9×9 k-mesh, 17×17×17 k-mesh for the density of states): 59 s on 16 vCPUs (AMD EPYC)."]}}